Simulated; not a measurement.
{"formula": "Y3Ni2AuIn3", "space_group": "P-62m", "property": "Mössbauer parameters", "of": {"nucleus": "197Au"}, "method": {"name": "r²SCAN", "program": "dft", "known_error": "Those of linear gold(I) were 11 to 38% too small, and those of square-planar gold(III) up to 1.9 mm/s off, most of all where the measured one is near zero."}, "notes": ["Spin–orbit coupling is left out, which can move the gradients at and beside Au and In. In our tests it moved some heavy elements' by next to nothing, and Bi's in Bi₂Se₃ by over half.", "The line was fitted to shifts from −1.47 to +2.45 mm/s, so one outside that range may be further off."], "values": {"sites": {"Au": {"isomer_shift_mm_per_s": null, "quadrupole_splitting_mm_per_s": 1.41, "Vzz_1e21_V_per_m2": 13.3, "asymmetry": 0, "Vzz_axis": "along c"}}}, "structure": {"cell": {"a": 7.585, "c": 3.811}, "sites": [["Y", "3f", 0.4066, 0, 0], ["Ni", "2d", "1/3", "2/3", 0.5], ["Au", "1a", 0, 0, 0], ["In", "3g", 0.7243, 0, 0.5]], "relaxed_in": "r²SCAN", "starting_structure": "a calculated one from the Open Quantum Materials Database"}, "ground_state": {"method": "r²SCAN", "program": "dft", "energy_above_hull_meV_per_atom": 38, "magnetic_order": "none"}, "notes_on_the_results": {"notes": ["The parameters are for atoms at rest. Velocities are for the γ ray of 77.3 keV. The splitting has the sign of eQVzz, for the ground level's tabulated quadrupole moment Q of +547 mb (Stone, IAEA, INDC(NDS)-0833, 2021).", "At Au the isomer shift comes out as +4.78 mm/s.", "By Löwdin's projections in the DFT code, Au's d orbitals hold 9.57 electrons, and dxy + dx²−y² − (dxz + dyz)/2 − dz² is 0.00, with z along the axis of Vzz. These counts move charge from anions to cations, so they compare only between sites with like neighbours, and to about 0.03 electron. A positive imbalance makes Vzz more positive, but uneven p orbitals, which aren't counted, often outweigh it.", "The isomer shift is against a source in Pt, from the density at the nucleus by a straight line that is fitted to the measured shifts of 12 sites. It misses those by nearly a fifth of their range, so the shift isn't given as a value."]}, "run_times": {"this_property": ["r²SCAN single point with electric field gradients (9 atoms, 2,541 k-points): 2.4 min on 4 vCPUs (Intel Xeon).", "r²SCAN single point with electric field gradients on a coarser k-mesh as a check (9 atoms, 1,377 k-points): 48 s on 4 vCPUs (Intel Xeon).", "r²SCAN single point (9 atoms, 637 k-points): 35 s on 4 vCPUs (AMD EPYC).", "Together these used 15 vCPU-minutes."]}}